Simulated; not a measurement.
{"material": "amorphous SiO₂/largely crystalline HfO₂ with an oxide layer of 75% Tl and 25% Sc", "family": "dipole layers between amorphous silica and largely crystalline hafnia", "design": {"dopant": "Sc", "codopant": "Tl", "share": 75}, "added_cations_1e14_per_cm2": {"Sc": 1.81, "Tl": 5.44}, "method": "Learned potentials made this structure. NEP89 quenched the two films, and PET-MAD relaxed them, and then, with every mass set to 25 u, melted the middle of the stack at 5000 K, held it at 3200 K for 4.5 ps, cooled it to 1400 K in 9 ps and then to 100 K, and relaxed it. r²SCAN at 500 eV (PAW, Γ point, dipole correction) then relaxed it for up to 12 steps, towards 0.12 eV/Å. Atoms tagged 0 stayed where the potentials put them, and those tagged 2 moved as one body. The undoped stacks' and crystalline oxides' values were calculated beforehand in the DFT code, with the same PAW files. A threshold shift is the vacuum step of a blank, which is the same stack with a layer of HfO₂, less this stack's.", "check_against_measurements": "This method missed its check: for six elements, differences between mean shifts were 0.32 V off, where 0.25 was allowed and predicting no change gives 0.44. That supports a large change's direction, and not its size. The other quantities are unchecked. Measured with Sc alone, in other stacks: −0.05 V for a whole film of its oxide, with fixed charge taken out (Adachi et al., ECS Transactions 11(4), 157, 2007). No measured shift was compared for Tl.", "limits": "There is no silicon channel, gate metal or fixed charge, and the layer was put at the interface by hand. The potentials have no explicit long-range electrostatics. PET-MAD's energies favour large dipoles more than r²SCAN's do, so it probably exaggerates differences between layers. The slab's free faces can set its gap. The melt's height is fixed by an assumed volume for each oxide, which the added thickness mostly repeats.", "note": "This is one small glass. Its step scatters from glass to glass by 0.6 to 1.2 V, depending on the layer, so only the mean of many is a prediction. A state's shares are as the DFT code divides it among the atoms, and another division would give other shares.", "zero_of_the_shifts": "The blank only adds HfO₂ to HfO₂, which should shift nothing, yet its vacuum step lies 0.26 ± 0.05 V from that of the stack with no layer, for an unknown cause. So the zero of these shifts is unsure by about that much, and those from the blank were mostly more negative than the measured ones.", "threshold_shift_of_all_cells_V": {"mean": -1.043, "standard_error": 0.072, "cells": 125, "mean_from_the_stack_with_no_layer": -0.776}, "r2SCAN": {"vacuum_step_hafnia_less_silica_eV": -1.222, "slab_gap_eV": 3.005, "highest_filled_state_shares": {"Si": 0.0, "O": 0.64, "Hf": 0.04, "Tl": 0.32, "Sc": 0.01}, "lowest_empty_state_shares": {"Si": 0.0, "O": 0.26, "Hf": 0.03, "Tl": 0.68, "Sc": 0.03}, "threshold_shift_V": -0.174, "largest_force_left_eV_per_angstrom": 0.084, "dopants": {"Sc": {"effective_coordination_number": 4.79, "oxygen_bond_angstrom": 2.054, "share_of_its_oxygens_on_Si": 0.1, "share_of_its_oxygens_on_Hf": 0.9}, "Tl": {"effective_coordination_number": 2.96, "oxygen_bond_angstrom": 2.581, "share_of_its_oxygens_on_Si": 0.18, "share_of_its_oxygens_on_Hf": 0.82}}, "Si_O_Si_bridges": 48, "oxygens_on_one_Si": 1, "O_O_bonds": 0}, "structure_from_the_learned_potentials": {"cell_angstrom": [10.5, 10.5, 29.0], "elements": "Si O O Si O O O O O O O O O O Si O O O O Si O Si O Si O O O Si O O Si O Si Si O O O O O Si O O Si Si Si Si Si O O O O O O Si Si O O O Si Si Si Si O O O O O O Si Si O O O O Hf O O Hf Hf O O Hf O O O O O Hf Hf O O Hf Hf O O Hf O O O O O Hf O O O Hf Hf Hf O O Hf O O O Hf O O O O O O O O Hf O Hf Hf Hf Hf O O O O O O O O Hf Hf Hf Hf O O O O O Tl Sc Tl O Tl Tl Sc O Tl Tl O O", "tags": "10011111001101001000000010101101100110010001010000011001001111001111100122122122222111111222112121112121222112121222112211221121211122121222111111111111111111", "positions_angstrom": [[5.359, 5.179, 9.858], [6.033, 1.217, 6.287], [3.886, 8.082, 8.603], [3.203, 4.3, 11.717], [1.301, 1.141, 11.947], [0.131, 6.666, 11.669], [10.264, 0.386, 9.816], [6.695, 4.436, 10.393], [4.447, 2.524, 8.014], [1.002, 2.716, 5.25], [3.411, 2.81, 12.409], [0.028, 4.845, 13.31], [8.086, 0.843, 7.973], [1.279, 7.881, 9.58], [3.244, 1.565, 8.543], [6.092, 9.52, 7.819], [1.639, 4.418, 11.483], [9.304, 9.105, 8.022], [6.905, 5.936, 6.016], [1.547, 9.244, 5.854], [5.449, 5.414, 8.266], [9.769, 4.477, 8.483], [0.288, 3.91, 7.383], [2.596, 6.413, 5.977], [6.493, 10.44, 12.38], [10.462, 9.365, 5.575], [7.456, 2.05, 11.093], [6.982, 0.121, 6.989], [3.886, 5.517, 12.628], [4.045, 4.33, 10.315], [2.14, 1.703, 5.865], [7.572, 1.39, 14.849], [4.185, 6.973, 11.912], [4.805, 9.402, 8.79], [7.857, 9.764, 5.921], [8.745, 3.302, 9.068], [2.7, 7.553, 11.643], [8.753, 5.523, 7.793], [1.642, 5.239, 5.379], [2.867, 1.459, 11.669], [5.622, 3.816, 6.114], [9.032, 7.354, 5.958], [8.516, 5.862, 6.229], [7.759, 0.503, 11.494], [4.952, 2.414, 6.463], [0.108, 0.176, 11.422], [9.152, 8.893, 6.387], [4.192, 6.049, 5.958], [2.104, 0.169, 5.313], [2.278, 7.878, 5.272], [9.487, 4.816, 5.368], [2.918, 1.762, 10.089], [0.611, 9.175, 11.747], [5.515, 5.344, 6.63], [2.284, 7.912, 8.354], [5.21, 9.517, 10.33], [2.138, 6.531, 7.532], [2.01, 1.713, 7.501], [8.945, 10.365, 8.976], [1.168, 7.77, 11.164], [0.045, 4.968, 11.556], [8.021, 3.492, 10.499], [3.814, 0.082, 8.381], [1.738, 9.137, 7.458], [10.494, 5.055, 9.794], [9.21, 0.432, 12.24], [5.156, 6.607, 10.652], [3.826, 0.236, 12.189], [5.087, 9.735, 11.907], [0.465, 4.179, 5.793], [3.65, 2.209, 5.516], [4.911, 8.274, 12.635], [7.34, 10.115, 23.683], [2.092, 3.104, 23.701], [10.101, 10.0, 18.316], [2.092, 10.108, 23.688], [4.536, 6.601, 23.75], [2.225, 8.506, 19.666], [5.965, 3.104, 22.209], [9.78, 3.108, 23.747], [7.34, 3.111, 23.677], [0.72, 10.109, 22.217], [9.781, 6.611, 23.74], [2.441, 4.049, 15.315], [9.06, 4.103, 11.572], [3.456, 10.185, 20.064], [1.06, 8.588, 18.048], [7.411, 1.447, 19.495], [10.102, 3.197, 18.39], [2.092, 6.611, 23.699], [4.536, 3.098, 23.744], [0.722, 3.11, 22.226], [2.389, 4.563, 19.687], [9.108, 7.979, 18.584], [10.105, 4.858, 21.931], [4.805, 10.047, 18.549], [2.128, 8.356, 21.737], [6.286, 8.512, 17.936], [3.63, 5.51, 18.428], [1.249, 4.611, 18.021], [7.376, 8.358, 21.732], [2.589, 5.519, 16.52], [10.103, 8.36, 21.925], [1.254, 6.612, 19.97], [2.131, 4.861, 21.744], [8.634, 8.359, 23.314], [3.384, 1.351, 23.322], [7.482, 8.478, 19.602], [8.697, 3.094, 19.846], [7.378, 4.866, 21.728], [2.271, 1.289, 19.478], [4.535, 10.101, 23.747], [0.925, 6.532, 16.286], [9.781, 10.109, 23.74], [8.631, 1.359, 23.311], [7.375, 1.359, 21.725], [0.898, 10.106, 20.09], [6.456, 6.636, 20.001], [10.104, 1.362, 21.927], [4.848, 1.352, 21.926], [6.158, 10.074, 20.127], [0.918, 3.088, 20.084], [4.854, 4.855, 21.934], [3.384, 8.351, 23.323], [8.61, 10.241, 19.655], [7.414, 4.722, 19.592], [8.632, 4.858, 23.314], [5.185, 6.696, 17.865], [5.966, 10.104, 22.214], [3.434, 2.918, 19.456], [0.7, 1.335, 18.107], [3.852, 8.147, 18.567], [2.128, 1.363, 21.737], [4.852, 8.352, 21.932], [6.461, 5.096, 17.837], [7.342, 6.61, 23.693], [0.339, 1.614, 14.66], [0.722, 6.609, 22.222], [5.971, 6.605, 22.22], [3.387, 4.852, 23.327], [9.228, 1.443, 15.824], [9.144, 5.153, 18.463], [8.7, 1.686, 17.832], [9.811, 3.45, 16.257], [3.331, 0.664, 17.743], [9.552, 10.034, 16.381], [8.079, 5.257, 16.03], [0.089, 6.635, 18.166], [7.099, 9.469, 15.269], [7.903, 10.035, 10.195], [1.959, 10.366, 15.586], [4.745, 2.821, 17.14], [0.66, 3.564, 14.658], [6.213, 3.141, 20.052], [6.356, 3.067, 13.745], [10.111, 7.2, 14.23], [6.087, 1.031, 18.032], [4.307, 6.54, 16.137]]}, "structure_after_r2SCAN": {"cell_angstrom": [10.5, 10.5, 29.0], "elements": "Si O O Si O O O O O O O O O O Si O O O O Si O Si O Si O O O Si O O Si O Si Si O O O O O Si O O Si Si Si Si Si O O O O O O Si Si O O O Si Si Si Si O O O O O O Si Si O O O O Hf O O Hf Hf O O Hf O O O O O Hf Hf O O Hf Hf O O Hf O O O O O Hf O O O Hf Hf Hf O O Hf O O O Hf O O O O O O O O Hf O Hf Hf Hf Hf O O O O O O O O Hf Hf Hf Hf O O O O O Tl Sc Tl O Tl Tl Sc O Tl Tl O O", "tags": "10011111001101001000000010101101100110010001010000011001001111001111100122122122222111111222112121112121222112121222112211221121211122121222111111111111111111", "positions_angstrom": [[5.346, 5.187, 9.86], [6.033, 1.217, 6.287], [3.886, 8.082, 8.603], [3.183, 4.326, 11.722], [1.298, 1.169, 11.946], [0.108, 6.704, 11.631], [10.263, 0.404, 9.812], [6.677, 4.428, 10.38], [4.447, 2.524, 8.014], [1.002, 2.716, 5.25], [3.402, 2.834, 12.406], [-0.036, 4.938, 13.292], [8.086, 0.843, 7.973], [1.282, 7.899, 9.577], [3.244, 1.565, 8.543], [6.092, 9.52, 7.819], [1.616, 4.442, 11.514], [9.304, 9.105, 8.022], [6.905, 5.936, 6.016], [1.547, 9.244, 5.854], [5.449, 5.414, 8.266], [9.769, 4.477, 8.483], [0.288, 3.91, 7.383], [2.596, 6.413, 5.977], [6.494, 10.449, 12.372], [10.462, 9.365, 5.575], [7.456, 2.053, 11.075], [6.982, 0.121, 6.989], [3.874, 5.538, 12.628], [4.019, 4.354, 10.315], [2.14, 1.703, 5.865], [7.524, 1.492, 14.825], [4.178, 6.99, 11.908], [4.805, 9.402, 8.79], [7.857, 9.764, 5.921], [8.746, 3.305, 9.062], [2.692, 7.571, 11.642], [8.753, 5.523, 7.793], [1.642, 5.239, 5.379], [2.865, 1.478, 11.669], [5.622, 3.816, 6.114], [9.032, 7.354, 5.958], [8.516, 5.862, 6.229], [7.759, 0.511, 11.49], [4.952, 2.414, 6.463], [0.106, 0.204, 11.419], [9.152, 8.893, 6.387], [4.192, 6.049, 5.958], [2.104, 0.169, 5.313], [2.278, 7.878, 5.272], [9.487, 4.816, 5.368], [2.918, 1.769, 10.087], [0.618, 9.206, 11.742], [5.515, 5.344, 6.63], [2.284, 7.912, 8.354], [5.21, 9.523, 10.329], [2.138, 6.531, 7.532], [2.01, 1.713, 7.501], [8.946, 10.367, 8.977], [1.166, 7.8, 11.157], [0.021, 5.005, 11.542], [8.011, 3.498, 10.489], [3.814, 0.082, 8.381], [1.738, 9.137, 7.458], [10.497, 5.062, 9.785], [9.21, 0.451, 12.24], [5.158, 6.614, 10.657], [3.83, 0.257, 12.179], [5.087, 9.746, 11.904], [0.465, 4.179, 5.793], [3.65, 2.209, 5.516], [4.905, 8.288, 12.633], [7.231, 10.355, 23.698], [1.983, 3.344, 23.716], [9.979, 10.225, 18.371], [1.983, 10.348, 23.704], [4.426, 6.84, 23.765], [2.109, 8.739, 19.682], [5.856, 3.344, 22.224], [9.67, 3.347, 23.762], [7.23, 3.351, 23.692], [0.61, 10.349, 22.232], [9.672, 6.851, 23.756], [2.337, 4.269, 15.341], [9.045, 4.13, 11.55], [3.338, 10.431, 20.075], [0.947, 8.808, 18.067], [7.29, 1.679, 19.512], [9.972, 3.421, 18.402], [1.983, 6.851, 23.714], [4.427, 3.338, 23.76], [0.612, 3.35, 22.241], [2.256, 4.805, 19.696], [8.991, 8.213, 18.627], [9.996, 5.098, 21.946], [4.687, 10.276, 18.56], [2.019, 8.596, 21.752], [6.171, 8.744, 17.935], [3.504, 5.751, 18.448], [1.113, 4.859, 18.026], [7.267, 8.598, 21.747], [2.449, 5.744, 16.535], [9.994, 8.6, 21.94], [1.13, 6.848, 19.983], [2.022, 5.101, 21.759], [8.525, 8.599, 23.329], [3.275, 1.591, 23.337], [7.35, 8.709, 19.617], [8.572, 3.328, 19.846], [7.269, 5.106, 21.743], [2.158, 1.527, 19.476], [4.426, 10.341, 23.762], [0.783, 6.743, 16.264], [9.672, 10.349, 23.755], [8.522, 1.599, 23.326], [7.266, 1.599, 21.74], [0.78, 10.339, 20.102], [6.336, 6.872, 20.022], [9.995, 1.602, 21.942], [4.739, 1.592, 21.941], [6.032, 10.298, 20.142], [0.793, 3.331, 20.092], [4.744, 5.095, 21.949], [3.275, 8.59, 23.338], [8.482, 10.469, 19.688], [7.284, 4.962, 19.603], [8.522, 5.098, 23.329], [5.05, 6.93, 17.856], [5.857, 10.344, 22.23], [3.3, 3.162, 19.437], [0.579, 1.563, 18.118], [3.743, 8.371, 18.614], [2.019, 1.603, 21.752], [4.743, 8.592, 21.947], [6.327, 5.334, 17.85], [7.232, 6.85, 23.708], [0.275, 1.776, 14.72], [0.613, 6.849, 22.237], [5.862, 6.845, 22.235], [3.278, 5.092, 23.342], [9.14, 1.611, 15.853], [9.015, 5.383, 18.463], [8.587, 1.88, 17.857], [9.675, 3.639, 16.26], [3.201, 0.877, 17.748], [9.463, 10.21, 16.416], [7.952, 5.474, 16.038], [-0.038, 6.866, 18.164], [7.174, 9.525, 15.316], [7.912, 10.034, 10.198], [1.82, 10.465, 15.6], [4.608, 3.043, 17.133], [0.568, 3.723, 14.705], [6.096, 3.383, 20.066], [6.318, 3.131, 13.696], [9.977, 7.266, 14.135], [5.956, 1.275, 18.068], [4.151, 6.792, 16.147]]}, "run_times": ["melt and quench of 2 cells with the learned potential PET-MAD, 64 runs (158 atoms): 2,250 to 5,019 s each on 4 vCPUs (AMD EPYC, Intel Xeon).", "r²SCAN relaxation, 125 runs (158 atoms): 89 to 966 s each on 16 vCPUs (AMD EPYC, Intel Xeon).", "HSE06 single point, 4 runs (158 atoms): 521 to 695 s each on 16 vCPUs (AMD EPYC, Intel Xeon)."]}